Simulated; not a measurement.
{"formula": "MgScS2", "space_group": "R-3m", "property": "optical response and colour of a metal", "method": {"name": "r²SCAN", "program": "dft", "known_error": "In our tests on 21 metals, its reflectance near 633 nm missed the measured one by 4 percentage points in the median, but by 19 to 28 in copper, TiN and AuAl₂, and in an earlier test by 38 in VN."}, "notes": ["The spectrum is that of independent particles, without local fields or spin–orbit coupling. The free electrons' damping isn't calculated, but taken as 0.1 eV. The transitions between bands are smeared by 0.1 eV, and their lifetimes, which would smooth peaks and dips, are left out.", "A reflectance is a flat surface's at normal incidence, and the colour is that of its mirror reflection in daylight. They and ε are means over polarisations. The film is free-standing and has that mean ε, and the sunlight is AM1.5G. The sphere is far smaller than the wavelength, and a value for a range is a mean over photon energy. The dip is the lowest clear local minimum from 390 to 750 nm, and its place is only rough.", "The lowest plasmon is taken as the first energy at which ε₁ rises through zero with an ε₂ under 2, or under 5 if that zero is sharp. The strongest peak of energy loss can lie far higher."], "structure": {"cell": {"a": 3.639, "c": 18.508}, "sites": [["Mg", "3a", 0, 0, 0], ["Sc", "3b", 0, 0, 0.5], ["S", "6c", 0, 0, 0.2523]], "relaxed_in": "r²SCAN", "starting_structure": "a calculated one from the Alexandria database"}, "values": {"unscreened_plasma_energy_of_free_electrons_eV": 4.0, "least_unscreened_plasma_energy_over_polarisations_eV": 2.69, "polarisation_of_plasmon_and_onset": "across c", "lowest_plasmon_eV": 1.93, "interband_onset_eV": null, "width_of_clear_window_above_plasmon_eV": 0.0, "reflectance_percent": {"450 nm": 14, "550 nm": 10, "633 nm": 16, "650 nm": 20}, "permittivity_at_633_nm": {"ε1": 2.1, "ε2": 1.2}, "dip_in_reflectance": {"wavelength_nm": 560, "reflectance_percent": 10}, "interband_ε2": {"0.5 eV": 3.8, "0.75 eV": 1.8, "1 eV": 1.2, "1.25 eV": 1.2, "1.5 eV": 1.2, "2 eV": 0.97, "3 eV": 0.84, "5 eV": 4.3}, "colour_CIELAB": {"L*": 39, "a*": 11, "b*": -8, "C*": 14}, "sunlight_absorbed_by_an_opaque_piece_percent": 62, "daylight_through_a_10_nm_film_percent": 88, "width_of_hyperbolic_range_eV": 0.63, "absorption_of_a_small_sphere_in_water_um2_per_um3": {"400 to 700 nm": 7.3, "700 to 1350 nm": 24}, "mean_interband_ε2_from_800_to_2500_nm": 1.6}, "ground_state": {"method": "r²SCAN", "program": "dft", "energy_above_hull_meV_per_atom": 91, "magnetic_order": "none"}, "notes_on_the_results": {"notes": ["The free electrons' plasma energy is 4.00 eV (4.5 across c and 2.7 along c). The plasmon is given for light polarised across c, where the crystal conducts best. With the transitions between bands, the lowest plasmon lies at 1.93 eV, where that polarisation's ε₁ rises through zero and ε₂, with the free electrons' part, is 1.3. By axis, the lowest plasmons are: 1.93 eV across c and 0.99 eV along c.", "Up to 8 eV, the mean ε₂ of the transitions between bands has local peaks of 5.9 at 4.1 eV and 9.4 at 6.1 eV. For light polarised across c, the ε₂ of the transitions between bands is already over 1 at 0.3 eV, the lowest energy that is looked at, so no onset is given. But it falls under 1 higher up. Counting only energies below 5 eV, it stays there longest from 1.99 eV, and that stretch ends at 3.26 eV. It is over 1 at the plasmon, so no clear window, in which it would stay under 1, opens there.", "At 633 nm, depending on the polarisation, it reflects 15% across c and 18% along c, a contrast of 3 points.", "Between 0.5 and 5 eV, a small sphere of it in water absorbs with its most prominent peak at 1.54 eV, where its cross-section for each volume is 54 μm² per μm³ and ε is −3.2 + 2.0i for the polarisation that absorbs most. The sphere's plasmon needs ε₁ near −3.5 and a small ε₂.", "From 1.06 eV to 1.69 eV the crystal is hyperbolic: ε₁ is negative for one polarisation and positive for another, and in both larger in size than ε₂. The loss matters least at 1.21 eV, where ε is −8.2 + 2.7i across c and 2.6 + 0.86i along c. Its lower end is set by the positive ε₁, and just beyond it ε is 0.91 + 0.95i along c. Its upper end is set by the negative ε₁, and just beyond it ε is −1.7 + 1.7i across c."]}, "run_times": {"this_property": ["r²SCAN single point with independent-particle optics (4 atoms, 864 k-points, 44 bands, k·p interpolation between the k-points): 46 s on 4 vCPUs (Intel Xeon)."]}}